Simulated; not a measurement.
{"reaction": "[MoF₂(OH)₂(H₂O)₂] + HF ⇌ [MoF₃(OH)(H₂O)₂] + H₂O", "what": "Exchange of hydroxide, oxide or water for HF, to give Mo(IV) with 3 × fluoride, at a net charge of 0", "ligand": {"name": "fluoride", "as_a_neutral_molecule": "HF", "SMILES_without_its_movable_protons,_and_with_its_donors_numbered": "[F-:1]"}, "about": "An equilibrium in water at 25 °C and infinite dilution, of the sort that decides what wet etches, cleans and polishes dissolve and keep in solution. A complex here has one central atom, and is given in its lowest form found, with whatever number of bound waters that has. Ions and ligands are crossed to fill series, so many of these species would really precipitate, polymerise or react further, or form too slowly to be seen, and none of that is considered.", "series": ["Exchange of hydroxide, oxide or water for HF, to give M(IV) with 3 × fluoride, at a net charge of 0", "Exchange of hydroxide, oxide or water for L, with a charge of 0, to give Mo(IV) with 3 × L, at a net charge of 0", "Exchange of hydroxide, oxide or water for HF, to give Mo(IV) with n × fluoride, at a net charge of 0", "Exchange of hydroxide, oxide or water for HF, to give Mo(IV) with 3 × fluoride, at a net charge of q"], "method": {"solvent": "There are two models of the water, both inside a continuum. The fuller one gives each solute 12 explicit outer waters, beyond any that are bound to its centre. The other has no outer waters. The continuum has no hydrogen bonds, and hydrates small or highly charged ions too weakly, so without outer waters a reaction that neutralises charge is often too favourable by many powers of ten.", "structures": "The learned potential OrbMol-v2, with a cheap continuum and corrections from DFT, searched the number of bound waters, the donors, the protons' places, the shape and the conformation. The lowest forms were then relaxed in B3LYP-D4 by PySCF, in C-PCM water with SMD's radii, with def2-SVP on H to F, def2-TZVP on heavier atoms (less the main groups' f functions), and diffuse functions on N, chalcogens and halogens. They were ranked by their free energy in ωB97M-V, the main method, less 8 kJ/mol for each bound water, which is our estimate of its gain from outer waters. The lowest was given outer waters, as were any close second and any likely form with one or two more bound waters, which may last only among outer ones. The lowest of those was then taken, by that method and the potential's vibrations, or by DFT's own where those were in doubt. It's used in every method. The model with no outer waters uses the form from which that cluster was begun, which needn't be its own lowest. Except under its clusters, a species is described below as it is with no outer waters.", "outer_waters": "The learned potential searched about 250 arrangements of the outer waters on that form, and B3LYP-D4 relaxed the whole of the likeliest cluster in which the solute keeps its protons and ligands. Its vibrations are from one-sided differences of DFT's forces, less the potential's estimate of their anharmonic error. A solute X has the chemical potential of X(H₂O)₁₂, less that of (H₂O)₁₂ at a twelfth of the liquid's concentration. One minimum so stands for the liquid's many arrangements. Bound waters may come off as it relaxes, which leaves more than 12 outer ones, and those further ones are subtracted at water's own chemical potential. The solute's conformation isn't searched again among the waters, so it may keep an inner hydrogen bond that they would really open. A free ligand, or an ion with only water's ligands, usually has the mean of two or three independent searches. Any CCSD(T) value with outer waters is ωB97M-V's, plus what CCSD(T) changes in the reaction without them, in which each proton is for this counted as H₃O⁺ less H₂O. There is none if a species has another form among the waters.", "free_energies": "All methods share the terms for nuclear motion: a rigid rotor with B3LYP-D4's unscaled harmonic vibrations, from differences of its forces, with Grimme's free-rotor entropy for modes under about 100 cm⁻¹. Small imaginary wavenumbers, which waters' nearly free turns often give, count as real. The terms include the spin's multiplicity and the symmetry number, which for a complex and its clusters is that of its donors on the nearest ideal polyhedron, halved if it's chiral and its ligand isn't. A linear complex has the whole molecule's, if that is larger. Other forms, conformers and orbital degeneracy aren't counted. Solutes are at 1 mol/L, and water is the pure liquid.", "stand_ins": "So it searched again, with a closed-shell element standing in for the centre, for the outer waters of [MoF₂(OH)₂(H₂O)₂], and for the outer waters of [MoF₃(OH)(H₂O)₂]. DFT relaxed both results with the real element, and the second was taken if it was clearly lower or a new form.", "energies": "Final energies are single points by PySCF, in the def2-TZVPD basis with density fitting, in SMD's continuum of water at 25 °C, with SMD18's radii for Br and I and at least 2 Å for each metal. Elements past Kr have def2's scalar-relativistic core potentials, and there is no other relativity, no spin–orbit coupling and no counterpoise correction. The second continuum is C-PCM, with 1.2 times the van der Waals radii (1.32 Å for H, and at least 2.4 Å for metals) and no surface tensions. The values in a vacuum are on the same structures. There most ions with two or more negative charges don't bind their last electrons, which only the basis holds in. ωB97M-V was repeated in def2-QZVPPD, as a check of the basis. Psi4 repeated ωB97M-V as a second code, with PCMSolver's IEF-PCM on the same spheres, in the median of five tilings. It began from PySCF's orbitals in a small basis, and took from PySCF SMD's surface tensions and any core potentials' integrals. Open shells are unrestricted. Several fillings of the centre's open shell were tried where its levels lie close.", "water": "With outer waters, a water molecule's chemical potential is the step from (H₂O)₁₂ to (H₂O)₁₃, by the means of about 16 searches of each. Without them, it's that of one molecule in the continuum, at 55.34 mol/L.", "properties": "Charges, spins and Wiberg's bond orders are of ωB97M-V's orbitals in SMD, in intrinsic atomic orbitals that are built on the free atoms' Hartree–Fock orbitals. The frontier levels are that calculation's too, where the lowest empty one is often a diffuse state, and the dipole is about the centre of mass.", "tests": "Of 464 species that were searched again with twice the starts, 13 came out over 14 kJ/mol lower with outer waters, which is 2.5 powers of ten in a constant, and 13 as much higher. The largest fall was 25 kJ/mol. Of 925 searches of outer waters on ions that had several, 1 ended over 25 kJ/mol above their middle one, or the lower of two. Such a stray is left out, but wouldn't be noticed in a complex with a ligand, which nearly always has only one. In 189 reactions with no outer waters, ωB97M-V/def2-QZVPPD was 2.9 kJ/mol from the main method on average (4.2% of their free energies' mean size). In 189 reactions with no outer waters, ωB97M-V by Psi4 was 0.9 kJ/mol from the main method on average (1.3% of their free energies' mean size).", "runs": "The runs below include those on rival forms, whose warnings needn't apply to the forms that are used."}, "results": [{"model": "with 12 outer waters", "equation": "[MoF₂(OH)₂(H₂O)₂] + HF ⇌ [MoF₃(OH)(H₂O)₂] + H₂O", "known_error": "We found too few measured constants of this sort to check it. As a rough guide, this is the check of our binding constants. Against 553 binding constants that were measured, or follow from measured constants, ωB97M-V's values with 12 outer waters were 2.5 powers of ten off on average (50% of their mean size), with a mean error of +1.8.", "scatter": "Independent searches of one solute's outer waters scatter by about 6 kJ/mol, which here is a standard deviation of about 1.5 in the value.", "log₁₀ K of exchange": {"ωB97M-V": 3.5, "PBE0-D3(BJ)": 3.1, "r²SCAN-D4": 2.5}, "agreement": "The 3 methods agree in sign, and span 1.0, or 29% of ωB97M-V's value. They share the structures and the model of the water, whose errors aren't in that spread."}, {"model": "with no outer waters", "equation": "[MoF₂(OH)₂(H₂O)₂] + HF ⇌ [MoF₃(OH)(H₂O)₂] + H₂O", "known_error": "We found too few measured constants of this sort to check it. As a rough guide, this is the check of our binding constants. Against 553 binding constants that were measured, or follow from measured constants, ωB97M-V's values with no outer waters were 9.3 powers of ten off on average (185% of their mean size), with a mean error of +9.3.", "log₁₀ K of exchange": {"ωB97M-V": 6.5, "PBE0-D3(BJ)": 6.0, "r²SCAN-D4": 6.6, "LC-ωPBE-D3(BJ)": 7.0}, "agreement": "The 4 methods agree in sign, and span 1.0, or 15% of ωB97M-V's value. They share the structures and the model of the water, whose errors aren't in that spread.", "in_another_continuum": {"ωB97M-V in C-PCM": 6.5}, "repeats": {"ωB97M-V": 6.53, "ωB97M-V/def2-QZVPPD": 6.79, "ωB97M-V by Psi4": 6.5}}], "free_energy's_parts_kJ_per_mol": {"ωB97M-V energy in a vacuum": -66.3, "ωB97M-V SMD solvation": 21.3, "B3LYP-D4 nuclear motion, with spin and symmetry": 7.7, "total with no outer waters": -37.3, "ωB97M-V change to the model with outer waters": 17.2, "total with 12 outer waters": -20.0}, "second_search": {"about": "The species were searched again, with twice the starts and other random numbers, and their outer waters once more. The record's other values are the first search's.", "equation": "[MoF₂(OH)₂(H₂O)₂] + HF ⇌ [MoF₃(OH)(H₂O)₂] + H₂O", "ωB97M-V's log₁₀ K of exchange": {"with 12 outer waters": 2.8, "with no outer waters": 6.0}, "ωB97M-V_free_energy_above_the_first_search's_form_with_no_outer_waters_kJ_per_mol": {"[MoF₂(OH)₂(H₂O)₂]": -5.5, "HF": 0.0, "[MoF₃(OH)(H₂O)₂]": -2.3}}, "species": [{"species": "[MoF₂(OH)₂(H₂O)₂]", "spin": "triplet", "spins_tried": ["triplet", "singlet"], "ωB97M-V_⟨S²⟩": 2.008, "coordination_number": 6, "shape": "distorted octahedral", "opposite_each_other": ["F and H₂O", "F and OH", "H₂O and OH"], "bonds_to_the_centre": [{"donor": "F", "B3LYP-D4_lengths_Å": [1.961, 1.978], "ωB97M-V_bond_orders": [0.56, 0.55]}, {"donor": "OH", "B3LYP-D4_lengths_Å": [1.906, 1.927], "ωB97M-V_bond_orders": [0.89, 0.82]}, {"donor": "H₂O", "B3LYP-D4_lengths_Å": [2.194, 2.291], "ωB97M-V_bond_orders": [0.29, 0.23]}], "ωB97M-V_charges_e": {"Mo": 1.77, "F, on average": -0.63, "OH, on average": -0.42, "H₂O, on average": 0.16}, "ωB97M-V_spin_on_the_centre": 1.84, "most_positive_proton": {"on": "O", "ωB97M-V_charge_e": 0.444, "B3LYP-D4_bond_length_Å": 0.973}, "ωB97M-V_levels_eV": {"highest filled": -8.467, "lowest empty": 0.223}, "ωB97M-V_dipole_D": 16.32, "ωB97M-V_SMD_solvation_energy_kJ_per_mol": -198.7, "B3LYP-D4_zero_point_energy_kJ_per_mol": 210.9, "symmetry_number": 0.5, "searched": {"relaxations by the learned potential": 264, "constitutions ranked by DFT": 21, "forms that DFT began to relax": 13}, "other_forms": [{"form": "[MoF₂(OH)₂(H₂O)]", "spin": "triplet", "shape": "trigonal bipyramidal", "donors": {"F": 2, "H₂O": 1, "OH": 2}, "free_energy_above_it_with_no_outer_waters_kJ_per_mol": {"ωB97M-V": 7.7, "PBE0-D3(BJ)": 1.1, "r²SCAN-D4": 7.9, "LC-ωPBE-D3(BJ)": 4.1}}, {"form": "[MoOF₂(H₂O)₃]", "spin": "singlet", "shape": "octahedral", "donors": {"F": 2, "O": 1, "H₂O": 3}, "free_energy_above_it_with_no_outer_waters_kJ_per_mol": {"ωB97M-V": 28.5, "PBE0-D3(BJ)": 50.0, "r²SCAN-D4": 63.8, "LC-ωPBE-D3(BJ)": 49.6}}], "its_clusters_with_outer_waters": [{"hydrogen_bonds_given_to_the_outer_waters": 5, "hydrogen_bonds_taken_from_them": 4, "ωB97M-V_charge_on_them_e": 0.22, "B3LYP-D4_bonds_to_the_centre_Å": {"F": [1.993, 1.995], "OH": [1.914, 1.933], "H₂O": [2.169, 2.216]}, "ωB97M-V_chemical_potential_less_that_with_no_outer_waters_kJ_per_mol": -17.0}]}, {"species": "HF", "spin": "singlet", "most_positive_proton": {"on": "F", "ωB97M-V_charge_e": 0.511, "B3LYP-D4_bond_length_Å": 0.936}, "ωB97M-V_most_negative_donor's_charge_e": -0.51, "ωB97M-V_levels_eV": {"highest filled": -14.327, "lowest empty": 2.126}, "ωB97M-V_dipole_D": 2.17, "ωB97M-V_SMD_solvation_energy_kJ_per_mol": -17.9, "B3LYP-D4_zero_point_energy_kJ_per_mol": 23.4, "symmetry_number": 1, "searched": {"relaxations by the learned potential": 88, "constitutions ranked by DFT": 1, "forms that DFT began to relax": 1}, "its_clusters_with_outer_waters": [{"hydrogen_bonds_given_to_the_outer_waters": 1, "hydrogen_bonds_taken_from_them": 2, "ωB97M-V_charge_on_them_e": 0.17, "ωB97M-V_chemical_potential_less_that_with_no_outer_waters_kJ_per_mol": -12.1}, {"hydrogen_bonds_given_to_the_outer_waters": 1, "hydrogen_bonds_taken_from_them": 1, "ωB97M-V_charge_on_them_e": 0.16, "ωB97M-V_chemical_potential_less_that_with_no_outer_waters_kJ_per_mol": -9.1}, {"hydrogen_bonds_given_to_the_outer_waters": 1, "hydrogen_bonds_taken_from_them": 2, "ωB97M-V_charge_on_them_e": 0.17, "ωB97M-V_chemical_potential_less_that_with_no_outer_waters_kJ_per_mol": -8.6}]}, {"species": "[MoF₃(OH)(H₂O)₂]", "spin": "triplet", "spins_tried": ["triplet", "singlet"], "ωB97M-V_⟨S²⟩": 2.007, "coordination_number": 6, "shape": "distorted octahedral", "opposite_each_other": ["F and F", "F and H₂O", "H₂O and OH"], "bonds_to_the_centre": [{"donor": "F", "B3LYP-D4_lengths_Å": [1.929, 1.93, 1.972], "ωB97M-V_bond_orders": [0.62, 0.62, 0.56]}, {"donor": "OH", "B3LYP-D4_lengths_Å": [1.886], "ωB97M-V_bond_orders": [0.96]}, {"donor": "H₂O", "B3LYP-D4_lengths_Å": [2.189, 2.274], "ωB97M-V_bond_orders": [0.3, 0.24]}], "ωB97M-V_charges_e": {"Mo": 1.83, "F, on average": -0.6, "H₂O, on average": 0.17, "OH": -0.36}, "ωB97M-V_spin_on_the_centre": 1.82, "most_positive_proton": {"on": "O", "ωB97M-V_charge_e": 0.446, "B3LYP-D4_bond_length_Å": 0.973}, "ωB97M-V_levels_eV": {"highest filled": -8.676, "lowest empty": -0.116}, "ωB97M-V_dipole_D": 14.25, "ωB97M-V_SMD_solvation_energy_kJ_per_mol": -164.5, "B3LYP-D4_zero_point_energy_kJ_per_mol": 179.8, "symmetry_number": 1, "searched": {"relaxations by the learned potential": 352, "constitutions ranked by DFT": 20, "forms that DFT began to relax": 18}, "other_forms": [{"form": "[MoF₃(OH)(H₂O)]", "spin": "triplet", "shape": "trigonal bipyramidal", "donors": {"F": 3, "OH": 1, "H₂O": 1}, "free_energy_above_it_with_no_outer_waters_kJ_per_mol": {"ωB97M-V": 25.4, "PBE0-D3(BJ)": 18.4, "r²SCAN-D4": 25.2, "LC-ωPBE-D3(BJ)": 21.6}}, {"form": "[MoF₃(OH)(H₂O)₂]", "spin": "singlet", "shape": "octahedral", "donors": {"F": 3, "H₂O": 2, "OH": 1}, "free_energy_above_it_with_no_outer_waters_kJ_per_mol": {"ωB97M-V": 73.2, "PBE0-D3(BJ)": 92.7, "r²SCAN-D4": 104.6, "LC-ωPBE-D3(BJ)": 91.4}}], "B3LYP-D4_harmonic_wavenumbers_cm⁻¹": "34 104 123 130 146 150 159 189 204 218 225 306 368 429 449 455 517 552 560 622 673 674 817 1575 1594 3712 3722 3739 3794 3814", "B3LYP-D4_atoms_Å": "Mo 0.000 0.000 0.000; F -1.198 1.321 -0.736; F 1.023 -0.836 1.407; F -1.442 -1.336 0.154; O 1.601 1.482 -0.174; O 0.635 -0.878 -1.544; O -0.807 1.020 1.865; H 2.242 1.543 0.557; H 1.344 2.397 -0.385; H 1.420 -0.491 -1.975; H -0.223 1.017 2.643; H -1.112 1.937 1.761", "its_clusters_with_outer_waters": [{"hydrogen_bonds_given_to_the_outer_waters": 5, "hydrogen_bonds_taken_from_them": 4, "ωB97M-V_charge_on_them_e": 0.26, "B3LYP-D4_bonds_to_the_centre_Å": {"F": [1.957, 1.96, 2.011], "OH": [1.879], "H₂O": [2.133, 2.196]}, "ωB97M-V_chemical_potential_less_that_with_no_outer_waters_kJ_per_mol": -18.7}], "the_first_cluster's_B3LYP-D4_atoms_Å": "Mo 0.000 0.000 0.000; F -0.436 1.354 -1.345; F 0.320 -1.033 1.634; F -1.907 -0.635 0.047; O 1.997 0.748 0.028; O 0.453 -1.391 -1.179; O -0.469 1.606 1.422; H 2.449 0.742 0.919; H 2.143 1.665 -0.358; H 1.417 -1.650 -1.214; H -0.002 1.521 2.306; H -1.423 1.824 1.637; O -1.642 3.807 -1.409; H -1.049 4.178 -0.721; H -1.287 2.901 -1.518; O 2.332 3.186 -0.940; H 1.679 3.685 -0.390; H 3.199 3.555 -0.712; O -5.430 -1.737 2.866; H -6.038 -1.359 2.214; H -4.574 -1.271 2.708; O -4.001 3.423 -0.105; H -3.173 3.570 -0.634; H -4.547 2.831 -0.645; O -3.003 -0.472 2.511; H -3.134 0.502 2.458; H -2.607 -0.679 1.634; O 3.076 0.673 2.471; H 2.296 0.881 3.041; H 3.757 1.325 2.696; O 0.713 1.238 3.766; H 0.672 1.985 4.383; H 0.087 0.549 4.125; O -1.083 -0.635 4.495; H -1.779 -0.603 3.791; H -1.554 -0.464 5.324; O -2.970 2.246 2.073; H -3.007 2.894 2.793; H -3.415 2.675 1.290; O 3.038 -2.221 -0.995; H 3.663 -1.555 -1.320; H 3.082 -2.153 -0.008; O 0.292 4.178 0.581; H 0.053 3.308 0.974; H 0.388 4.791 1.326; O 2.867 -2.051 1.754; H 3.223 -1.190 2.055; H 1.904 -1.878 1.761"}], "run_times": ["a search by a learned potential (OrbMol-v2, with a cheap continuum), with single points and forces by B3LYP-D4 in C-PCM water in PySCF, 4 runs (15 to 16 atoms): 148 to 315 s each on 8 vCPUs (AMD EPYC, Intel Xeon).", "relaxation of the likeliest forms by B3LYP-D4 in C-PCM water, in PySCF, 8 runs (13 to 16 atoms): 268 to 809 s each on 8 vCPUs (AMD EPYC, Intel Xeon).", "a search by a learned potential (OrbMol-v2, with a cheap continuum), with single points by B3LYP-D4 in C-PCM water in PySCF, 3 runs (2 to 3 atoms): 18 to 32 s each on 8 vCPUs (AMD EPYC).", "relaxation of the likeliest forms by B3LYP-D4 in C-PCM water, in PySCF, 3 runs (2 to 3 atoms): 16 to 19 s each on 4 vCPUs (AMD EPYC).", "vibrations by B3LYP-D4 in C-PCM water, in PySCF, 10 runs (2 to 12 atoms): 5 to 344 s each on 4 vCPUs (AMD EPYC, Intel Xeon).", "def2-TZVPD single points in PySCF, in four functionals in SMD water, and in ωB97M-V also in C-PCM and a vacuum, 29 runs (2 to 15 atoms): 9 to 354 s each on 4 vCPUs (AMD EPYC, Intel Xeon).", "vibrations by B3LYP-D4 in C-PCM water, in PySCF, 5 runs (12 to 13 atoms): 144 to 394 s each on 16 vCPUs (AMD EPYC, Intel Xeon).", "a search of outer waters by a learned potential (OrbMol-v2, with a cheap continuum), 8 runs (38 to 49 atoms): 374 to 904 s each on 32 vCPUs (AMD EPYC, Intel Xeon).", "relaxation with outer waters by B3LYP-D4 in C-PCM water, in PySCF, 12 runs (38 to 49 atoms): 313 to 2,161 s each on 16 vCPUs (AMD EPYC, Intel Xeon).", "a search of outer waters by a learned potential (OrbMol-v2, with a cheap continuum), with a closed-shell stand-in for the centre, 4 runs (48 to 49 atoms): 883 to 1,470 s each on 32 vCPUs (AMD EPYC, Intel Xeon).", "vibrations with outer waters by B3LYP-D4 in C-PCM water, in PySCF, 14 runs (38 to 49 atoms): 759 to 2,181 s each on 32 vCPUs (AMD EPYC, Intel Xeon).", "def2-TZVPD single points in PySCF, in three functionals in SMD water, 4 runs (48 to 49 atoms): 916 to 1,262 s each on 16 vCPUs (AMD EPYC).", "def2-TZVPD single points in PySCF, in three functionals in SMD water, 4 runs (38 atoms): 488 to 857 s each on 8 vCPUs (AMD EPYC, Intel Xeon).", "a search by a learned potential (OrbMol-v2, with a cheap continuum), with single points and forces by B3LYP-D4 in C-PCM water in PySCF, 4 runs (15 to 16 atoms): 136 to 182 s each on 16 vCPUs (AMD EPYC).", "ωB97M-V/def2-QZVPPD single point in SMD water, in PySCF, 4 runs (2 to 13 atoms): 7 to 219 s each on 4 vCPUs (AMD EPYC, Intel Xeon)."]}